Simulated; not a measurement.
{"formula": "Zr2GeSi", "space_group": "P2_1/m", "property": "optical response and colour of a metal", "method": {"name": "r²SCAN", "program": "dft", "known_error": "In our tests on 21 metals, its reflectance near 633 nm missed the measured one by 4 percentage points in the median, but by 19 to 28 in copper, TiN and AuAl₂, and in an earlier test by 38 in VN."}, "notes": ["The spectrum is that of independent particles, without local fields or spin–orbit coupling. The free electrons' damping isn't calculated, but taken as 0.1 eV. The transitions between bands are smeared by 0.1 eV, and their lifetimes, which would smooth peaks and dips, are left out.", "A reflectance is a flat surface's at normal incidence, and the colour is that of its mirror reflection in daylight. They and ε are means over polarisations. The film is free-standing and has that mean ε, and the sunlight is AM1.5G. The sphere is far smaller than the wavelength, and a value for a range is a mean over photon energy.", "The lowest plasmon is taken as the first energy at which ε₁ rises through zero with an ε₂ under 2, or under 5 if that zero is sharp. The strongest peak of energy loss can lie far higher. Over 8 eV ε₁ often grazes zero, so the plasmon can be many eV wide, and another zero could have counted. Its energy hasn't been tested against measurement."], "values": {"unscreened_plasma_energy_of_free_electrons_eV": 3.39, "least_unscreened_plasma_energy_over_polarisations_eV": 3.16, "polarisation_of_plasmon_and_onset": "in the direction in which the crystal conducts best", "lowest_plasmon_eV": 17.83, "interband_onset_eV": null, "reflectance_percent": {"450 nm": 46, "550 nm": 48, "633 nm": 49, "650 nm": 50}, "permittivity_at_633_nm": {"ε1": 2.8, "ε2": 18}, "interband_ε2": {"0.5 eV": 57, "0.75 eV": 45, "1 eV": 36, "1.25 eV": 26, "1.5 eV": 22, "2 eV": 18, "3 eV": 14, "5 eV": 11}, "colour_CIELAB": {"L*": 75, "a*": 0, "b*": 2, "C*": 2}, "sunlight_absorbed_by_an_opaque_piece_percent": 46, "daylight_through_a_10_nm_film_percent": 26, "width_of_hyperbolic_range_eV": 0.0, "absorption_of_a_small_sphere_in_water_um2_per_um3": {"400 to 700 nm": 14, "700 to 1350 nm": 5.7}, "mean_interband_ε2_from_800_to_2500_nm": 36}, "structure": {"cell": {"a": 5.372, "b": 3.803, "c": 7.596, "beta": 110.54}, "sites": [["Zr", "2e", 0.2102, 0.25, 0.4246], ["Zr", "2e", 0.7228, 0.25, 0.9309], ["Ge", "2e", 0.6256, 0.25, 0.2911], ["Si", "2e", 0.1264, 0.25, 0.7912]], "relaxed_in": "r²SCAN", "starting_structure": "a calculated one from the Alexandria database"}, "ground_state": {"method": "r²SCAN", "program": "dft", "energy_above_hull_meV_per_atom": 16, "magnetic_order": "none"}, "notes_on_the_results": {"notes": ["The free electrons' plasma energy is 3.39 eV (3.7 along b, 3.3 at 17° from a and 3.2 at 38° from c). The plasmon is given for light polarised in the direction in which the crystal conducts best. That polarisation's ε₁ first rises through zero at 1.39 eV, but with an ε₂ of 21 that is too damped to count as a plasmon. The lowest zero that is sharp, or has little loss, is the plasmon at 17.83 eV.", "Up to 8 eV, the mean ε₂ of the transitions between bands has a local peak of 13 at 6.5 eV. For light polarised in the direction in which the crystal conducts best, the ε₂ of the transitions between bands is already over 1 at 0.3 eV, the lowest energy that is looked at, so no onset is given. A clear window, in which it stays under 1 just above the plasmon, is looked for only where the plasmon lies under 5 eV.", "At 633 nm, depending on the polarisation, the reflectance runs from 47 to 52%, a contrast of 5 points.", "The absorption of a small sphere of it in water has no strong, clear peak between 0.5 and 5 eV, but rises to 46 μm² per μm³ by 5 eV. The sphere's plasmon needs ε₁ near −3.5 and a small ε₂.", "From 0.54 eV to 1.65 eV, ε₁ is negative for one polarisation and positive for another, and that is the widest of several such stretches. But to count as hyperbolic it has to be larger in size than ε₂ in both, and no such range is 0.05 eV wide. Within that stretch it comes nearest at 0.81 eV, where ε is −14 + 41i along b and 8.0 + 41i at 24° from a.", "The remaining notes are on the crystal's structure and ground state.", "The crystal lies 16 meV per atom above another structure of this formula, one from OQMD in space group P2_1/m too but with its atoms arranged differently."]}, "run_times": {"this_property": ["r²SCAN single point with independent-particle optics (8 atoms, 420 k-points, 210-point k-mesh for the optics, 107 bands, k·p interpolation between the k-points): 72 s on 4 vCPUs (AMD EPYC)."]}}